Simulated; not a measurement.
{"formula": "BSe", "space_group": "R3m", "property": "spontaneous polarisation and its reversal", "method": {"name": "r²SCAN+rVV10, by the Berry phase along a path from a relaxed non-polar structure, at 0 K", "program": "The DFT code, with our own scripts for that structure, the path, the branch and the barrier", "known_error": "No measurement tests this route's polarisation, but those of 22 ferroelectric phases were typically 28% from the measured ones in our tests."}, "notes": ["The reference was relaxed with its symmetry held, and is given with its own axes, origin and order of sites.", "Of two far references that were found, DFT was given only the one that a learned potential, PET-OMat, chose after relaxing each itself. No value here is the potential's.", "References were sought only in the crystal's primitive cell. An antipolar order that needs a larger cell wasn't tried, and could lie far lower, even below the crystal.", "The remaining notes are on the crystal's structure and ground state.", "The gap in r²SCAN+rVV10 is typically 20 to 30% too narrow, by our tests."], "caution": "Some of these results are doubtful; see the notes after them.", "values": {"spontaneous_polarisation_μC_per_cm2": null, "switching_barrier_upper_bound_meV_per_atom": 404, "polar_well_depth_upper_bound_meV_per_atom": -18.2, "ideal_switching_field_upper_bound_MV_per_cm": null, "polarisation_by_this_route_μC_per_cm2": 0, "reference_band_gap_eV": 2.04, "reference_energy_above_the_crystal_meV_per_atom": -18.2, "reference_structure": {"space_group": "R-3m", "cell": {"a": 3.255, "c": 21.235}, "sites": [["B", "6c", 0, 0, 0.0396], ["Se", "6c", 0, 0, 0.2504]]}}, "structure": {"cell": {"a": 3.237, "c": 21.529}, "sites": [["B", "3a", 0, 0, 0], ["B", "3a", 0, 0, 0.0794], ["Se", "3a", 0, 0, 0.2898], ["Se", "3a", 0, 0, 0.4562]], "relaxed_in": "r²SCAN+rVV10", "starting_structure": "a calculated one from the Alexandria database"}, "ground_state": {"method": "r²SCAN+rVV10", "program": "dft", "energy_above_hull_meV_per_atom": 30, "magnetic_order": "none"}, "notes_on_the_results": {"notes": ["The polarisation is given as this route's and not as the crystal's, since a path with a barrier of over 300 meV per atom doesn't show that a field could reverse the crystal.", "The polarisation by this route is under 0.3 μC/cm², which the calculation doesn't resolve, and is given as 0. The polarisation by this route is the change from the reference, a non-polar structure halfway to the reversed crystal, on the one branch that the Berry phase follows over 7 points of a path from there to the crystal, which are interpolated and not relaxed. It is the charge that this route carries, and one that moves other atoms, or turns whole molecules, can give another size or the opposite sign.", "Barrier to reversal: at most 404 meV per atom, which is the rise out of the reference, since that lies lower. The crystal needs only 386 meV per atom, or less, to fall into it, over a hump at 40% of the way. The points between the two are interpolated and not relaxed, and another route could be easier.", "No switching field is given, since the polarisation is under 1 μC/cm².", "The path has a gap at every point that was calculated.", "The search went on to far references, which take a large shear, or a shift of over 1.2 Å for some atom or 0.56 Å as a root mean square, but any that DFT was given couldn't be relaxed, or changed too far as it relaxed.", "The reference lies below the crystal, so the crystal is at best metastable.", "The remaining notes are on the crystal's structure and ground state.", "The crystal's relaxation began in space group Cm with 4 atoms in the primitive cell, and ended within 0.03 Å of the higher symmetry of space group R3m.", "The crystal lies 30 meV per atom above another structure of this formula, one from our own calculations in space group C2/m."]}, "run_times": {"this_property": ["r²SCAN+rVV10 relaxation, 3 runs (4 atoms): from 7 s (147 k-points, 2 steps) to 13 s (168 k-points, 8 steps) on 4 vCPUs, summing to 32 s.", "r²SCAN+rVV10 relaxation, 3 runs (4 atoms): from 7 s (576 k-points, 5 steps) to 39 s (3,380 k-points, 7 steps) on 16 vCPUs (AMD EPYC), summing to 54 s.", "r²SCAN+rVV10 single point with band energies, 2 runs (4 atoms, 147 k-points): 5 s (bands at 53 k-points) and 7 s (bands at 267 k-points) on 4 vCPUs (AMD EPYC).", "r²SCAN+rVV10 single point with Berry-phase polarisation, 7 runs (4 atoms, 10×10×10 k-mesh): 9 to 18 s each on 4 vCPUs (AMD EPYC), summing to 98 s.", "The learned potential PET-OMat, screening of polarisation-switching paths (4 atoms, 2 paths): 8 s on 4 vCPUs (Intel Xeon).", "r²SCAN+rVV10 relaxation, unconverged (4 atoms, 147 k-points, 30 steps): 33 s on 4 vCPUs (AMD EPYC).", "Together these used 27 vCPU-minutes."]}}